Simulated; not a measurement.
{"formula": "Bi2CuO4", "space_group": "P4/ncc", "property": "barrier to an ion's migration", "of": {"ion": "O", "charge": -2, "mechanism": "vacancy", "path": "the easiest that leads in all three directions"}, "method": {"name": "r²SCAN in a supercell, on paths from nudged elastic bands in the learned potential PET-OMat", "program": "The DFT code, with UPET 0.3.1 and ASE 3.30 for the paths", "known_error": "For doubly charged ions in magnets we have compared only two barriers with measurements, and r²SCAN+U was within the measured range for Co in CoO, and 0.4 eV above it for Ni in NiO, where half of that came from a saddle that ended in a higher electronic state."}, "notes": ["The barrier is the least energy, above the lowest form of one isolated vacancy, at which the hops that were found join into one network in three directions. The energy to make the vacancy, its binding to other defects, and zero-point motion are left out.", "The supercell has 56 atoms and repeats every 10.3 Å, with the crystal's lattice held. The vacancy is made by removing O²⁻, against a uniform background charge, so no polaron goes with it.", "The potential's own figures come from structures that the learned potential PET-OMat relaxed and DFT didn't. The potential was trained on PBE, and has no notion of charge.", "The search follows a limited number of forms and hops, and can miss a lower path.", "Fixed settings of the search for hops, unless a run says otherwise: BFGS relaxes the defect's forms to 0.015 eV/Å or for 150 steps, whichever comes first. Each hop is first relaxed halfway along, in up to 5 of the roomiest ways past the atoms in between. Only hops that may bear on a barrier, and a few more, get a band, by one of those ways. Another way gets one only if its middle lies below that band's top, so a lower way can be missed. A band starts with 5 to 9 images between its ends, and has springs of 1 eV/Å² and the improved tangent. FIRE moves it to 0.3 eV/Å or for 25 steps, and then, with its top image climbing and looser limits for the others, to 0.04 eV/Å or for 80 steps. A band that passes a resting place is split there. A top image that hasn't settled is then moved on its own, by BFGS. A hop is given up if its ends relax to other places, if over 0.12 eV/Å is left on its top image, or if an atom jumps over 2.2 Å between images. In a larger cell BFGS relaxes each form and saddle to 0.01 eV/Å or for 110 steps, with a saddle kept from moving along its unstable mode, or along its band if none is found. It counts as lost there if its fastest atom's distance to one of its 4 nearest neighbours changes by over 0.3 Å. Any band still running 120 minutes into the search is stopped, and so is any relaxation at 180 minutes.", "Fixed settings of the denser bands in PET-OMat: up to 12 hops that still have no saddle, and may decide the easiest path or the barrier that was asked for, get such bands from two starts, and keep the lower. Those have 7 to 35 images between their ends, whatever number the run has set, and springs of 5 eV/Å². FIRE moves them whole for up to 250 steps, and only then do their top images climb, by BFGS. They are given up 220 minutes into the search, and in this potential the search's other two limits on time are 180 minutes longer than usual.", "Fixed settings of DFT's correction of a hop: it takes up to 10 quasi-Newton steps, which start from the potential's force constants and move no atom over 0.2 Å. They end once the next is predicted to change the energy by under 0.02 eV, or 0.06 after the last that is allowed, and that change is added. A saddle whose first forces reach 0.15 eV/Å (rms) is also tested by a step off it, if any step is left.", "The values leave out spin–orbit coupling.", "The remaining notes are on the crystal's structure and ground state.", "r²SCAN can choose the wrong magnetic order, or give one to a crystal that really has none."], "caution": "Some of these results are doubtful; see the notes after them.", "structure": {"origin_choice": 2, "cell": {"a": 8.497, "c": 5.849}, "sites": [["Bi", "8f", 0.0815, 0.9185, 0.25], ["Cu", "4c", 0.25, 0.25, 0.0772], ["O", "16g", 0.0488, 0.1439, 0.0895]], "relaxed_in": "r²SCAN", "starting_structure": "a measured one from the Crystallography Open Database"}, "values": {"barrier_in_all_three_directions_eV": 0.68, "hops_calculated_in_DFT": [{"between": "two O sites", "length_Å": 3.14, "saddle_above_the_lowest_form_eV": 0.6}, {"between": "two O sites", "length_Å": 2.73, "direction": "in the ab plane", "saddle_above_the_lowest_form_eV": 0.6}, {"between": "two O sites", "length_Å": 2.79, "saddle_above_the_lowest_form_eV": 0.68}, {"between": "two O sites", "length_Å": 2.98, "saddle_above_the_lowest_form_eV": 0.96}], "neighbours_of_the_moving_ion": {"at_the_limiting_saddle": "2 Bi at 2.08 Å and 2 Cu at 3.00 Å", "nearest_other_atom_there": "O at 2.85 Å", "nearest_Bi_there_had_they_not_moved": "1.76 Å", "nearest_Bi_when_it_is_on_its_lattice_site": "2 at 2.15 to 2.33 Å"}, "by_the_learned_potential_alone": {"barrier_in_all_three_directions_without_size_correction_eV": 0.89, "energies_along_the_limiting_hop_without_size_correction_eV": [0.01, 0.19, 0.67, 0.89, 0.64, 0.17, 0.0], "limiting_hop_bows_by_Å": 0.0}}, "ground_state": {"method": "r²SCAN", "program": "dft", "energy_above_hull_meV_per_atom": 0, "magnetic_order": "antiferromagnetic"}, "notes_on_the_results": {"notes": ["The barrier isn't corrected for the strain between the defect and its periodic copies, which is often worth 0.1 eV. The potential's correction, from a cell of 224 atoms (16.8 Å), wasn't applied, since the potential misses r²SCAN's energy for a form or saddle here by over 0.2 eV. The potential's own barrier is about the same in both cells, at 0.89 and 0.92 eV. By a sum over point charges, the charge's interaction with its copies makes the barrier too high by about 0.6 eV divided by the static permittivity, which wasn't calculated.", "The supercell's net moment is 0.0 μB with the vacancy at rest, and 0.0 at the saddle. Each was started from one pattern of spins, and other states of the spins or orbitals, which weren't searched, could shift the barrier.", "On the potential's vacancy and saddle, r²SCAN found forces of 0.36 eV/Å (rms). Relaxing them in r²SCAN moved atoms by up to 0.33 Å. That took 6 steps for the vacancy and 5 steps for the saddle.", "Of 7 candidate hops, the potential has a finished band for 6. With no correction for the cell's size, it has the limiting hop's top at 0.89 eV. The lowest hops that this calculation left to the potential are one of 3.95 Å along ⟨211⟩, with its top at 1.50 eV; one of 3.44 Å in the ac plane, at 1.56 eV. Those with no finished band include one of 3.87 Å along ⟨210⟩, whose roughly relaxed middle lies at 3.10 eV.", "The easiest path takes 0.68 eV, by a calculation that rests partly on structures which only the potential relaxed.", "To the potential this lattice is squeezed, with a mean pressure of 1.3 GPa, which can shift its own values. PET-OMat takes no spins as input, and learned mostly from parallel ones.", "In the supercell the potential has 0.60 eV for the saddle that limits its own easiest path, and on the same structures, with no atom moved, a second potential, MACE-MPA-0, has 0.51 eV.", "The remaining notes are on the crystal's structure and ground state.", "Without a U, the gap in r²SCAN of a compound with moments on an open d shell can be several times too narrow."]}, "run_times": {"this_property": ["The learned potential PET-OMat, relaxations and nudged elastic bands for a vacancy's hops, then single points of the smaller cell in MACE-MPA-0 (55 atoms, at least 6 paths, minima and saddles relaxed again with 223 atoms): 7.0 min on 16 vCPUs (AMD EPYC).", "The learned potential PET-OMat, finite-difference Hessian to precondition DFT's steps, 5 runs (55 atoms): 30 to 40 s each on 4 vCPUs (AMD EPYC), summing to 3.0 min.", "r²SCAN single point, 34 runs (55 atoms, 1 k-point, spin-polarised, charged cell): 13 s to 2.7 min each on 4 vCPUs, summing to 40 min.", "Together these used 4.7 vCPU-hours."]}}